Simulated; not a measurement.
{"formula": "CsYMnTe3", "space_group": "Cmcm", "property": "refractive index and optical absorption", "method": {"name": "r²SCAN+rVV10 by independent particles, moved to HSE06's gap, without excitons, local fields, phonons or spin–orbit coupling", "program": "dft", "known_error": "We have no test on magnets, and in our tests on 54 other crystals with direct gaps over 1.2 eV, it missed the refractive index measured below the gap by 3% on average."}, "notes": ["In a magnet one shift for all transitions is crude, and those within an ion's own shell, which colour many such crystals, are missing. If p, d or f levels of Te form a band edge, spin–orbit coupling mixes them, which can brighten a weak or forbidden transition, though not one that parity forbids, and can shrink the spread between polarisations.", "Spin–orbit coupling, which is left out, narrows the band gap by an estimated 0.18 eV, and may move the onsets by as much.", "The onsets share the error of HSE06's gap. In our tests on eight chalcogenides of divalent manganese, HSE06 missed the measured gap by 0.3 eV on average, and was about 1 eV too narrow in the one oxide.", "The remaining notes are on the crystal's structure and ground state.", "Without a U, the gap in r²SCAN+rVV10 of a compound with moments on an open d shell can be several times too narrow.", "With spin–orbit coupling a gap in r²SCAN+rVV10 is usually too narrow, so it needn't be nearer the real one than the gap without.", "r²SCAN+rVV10 can choose the wrong magnetic order, or give one to a crystal that really has none."], "caution": "The crystal's structure or ground state is in some doubt; see the notes after the results.", "structure": {"cell": {"a": 4.428, "b": 16.717, "c": 11.709}, "sites": [["Cs", "4c", 0, 0.2564, 0.25], ["Y", "4a", 0, 0, 0], ["Mn", "4c", 0, 0.5398, 0.25], ["Te", "4c", 0, 0.9417, 0.25], ["Te", "8f", 0, 0.3762, 0.5539]], "relaxed_in": "r²SCAN+rVV10", "starting_structure": "a calculated one, made by putting other elements into a structure from the Materials Project or the Crystallography Open Database and relaxing it with the learned potential PET-OMat"}, "values": {"refractive_index_at_long_wavelengths": 2.49, "electronic_permittivity": 6.21, "refractive_index_at_589_nm": 2.81, "refractive_index_at_589_nm_by_polarisation": {"along a": 2.9, "along b": 2.55, "along c": 2.96}, "birefringence_at_long_wavelengths": 0.212, "birefringence_at_589_nm": 0.411, "abbe_number": null, "onset_of_direct_absorption_at_1_per_μm_eV": 2.44, "onset_above_band_gap_eV": 0.22, "onset_of_direct_absorption_at_10_per_μm_eV": 2.66, "direct_absorption_at_589_nm_per_μm": 0, "efficiency_of_an_ideal_solar_cell_0.5_μm_thick_by_direct_absorption_percent": 12.2}, "ground_state": {"method": "r²SCAN+rVV10", "program": "dft", "energy_above_hull_meV_per_atom": 0, "magnetic_order": "antiferromagnetic"}, "notes_on_the_results": {"notes": ["Every transition is moved up by 0.55 eV, which makes the least direct gap 2.31 eV, as in HSE06. The band gap in HSE06 is 2.23 eV, and without phonons nothing is absorbed between the two.", "The transition across r²SCAN+rVV10's least direct gap is forbidden or nearly so: its Kane energy 2|p|²/m is under 0.01 eV. The first transition at that point whose mean Kane energy is 1 eV or more lies 0.55 eV higher.", "Some polarisation reaches 1 per μm at 2.41 eV, and at 2.62 eV all of them do, a spread of 0.21 eV. By axis, it is first reached at 2.41 eV along a, 2.62 eV along b and 2.55 eV along c.", "Up to 9 eV, the mean ε₂, smoothed by 0.1 eV, has 5 peaks, of which the lowest in energy and the most prominent are 6.7 at 3.0 eV, 5.5 at 3.5 eV, 5.9 at 4.3 eV and 8.2 at 5.4 eV.", "The mean index rises by 0.5192 from 656 to 486 nm, for an Abbe number of 3.5, which doesn't count, since the crystal absorbs at or near those wavelengths.", "Sunlight (AM1.5G) offers 10.1 mA/cm² above the band gap of 2.23 eV, of which a film 500 nm thick on a mirror, with no reflection at its front, absorbs 6.9 by direct transitions. With only the radiative loss of a perfect absorber with that gap, a film's efficiency would be 12.2%.", "The remaining notes are on the crystal's structure and ground state.", "The ground state's band edges weren't searched for again with spin–orbit coupling, so its gap with that may be too wide."]}, "run_times": {"this_property": ["HSE06 single point with band energies (24 atoms, 8 k-points, bands at 6 k-points, spin-polarised): 2.2 min on 32 vCPUs (Intel Xeon).", "PBEsol+U single point (24 atoms, 4 k-points, spin-polarised): 28 s on 4 vCPUs (Intel Xeon).", "HSE06 single point (24 atoms, 8 k-points, spin-polarised): 69 s on 32 vCPUs (Intel Xeon).", "r²SCAN+rVV10 single point with independent-particle optics (24 atoms, 48 k-points, 24-point k-mesh for the optics, 353 bands, k·p interpolation between the k-points, spin-polarised): 7.0 min on 16 vCPUs (Intel Xeon).", "r²SCAN+rVV10 single point with independent-particle optics (24 atoms, 48 k-points, 1 k-point for the optics, 89 empty bands, spin-polarised): 88 s on 16 vCPUs (AMD EPYC).", "Together these used 4.1 vCPU-hours."]}}